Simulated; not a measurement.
{"material": "amorphous B₅₉P₂₃Al₁₈ oxide", "nominal_atomic_percent": {"Al": 6.59, "B": 21.61, "O": 63.37, "P": 8.42}, "how_its_cells_were_made": "The learned potential PET-MAD-S 1.6 cooled 6 melts of about 98 atoms (starting temperature 3400 to 4100 K) at 93 to 110 K/ps, with its pressure corrected to DFT's, to 45% of their starting temperature, and then to 300 K in a few ps. VASP, in r²SCAN+rVV10 without spin, then relaxed each glass's atoms and volume at 0 K. Springs kept the hot anions from pairing. So fast a quench leaves more disorder than a real glass has, and the composition may really crystallise or unmix.", "cell": "Number 5 of 6. One cell's values scatter about the glass's.", "atoms_in_the_cell": {"Al": 7, "B": 21, "O": 62, "P": 8}, "structure": {"method": "A learned potential's quench, last relaxed in r²SCAN+rVV10 by our DFT code.", "cubic_cell_side_angstrom": 10.719, "positions_angstrom": {"Al": [[0.5, 1.44, 0.97], [2.01, 10.49, 5.8], [6.22, 8.94, 2.57], [2.05, 9.35, 0.82], [4.06, 1.04, 7.78], [3.71, 2.5, 0.91], [7.15, 4.25, 7.62]], "B": [[8.56, 6.66, 7.37], [9.4, 7.82, 5.26], [8.48, 10.64, 9.37], [7.08, 7.22, 9.25], [0.1, 2.92, 8.41], [9.18, 1.34, 4.53], [3.17, 4.7, 2.52], [10.11, 4.8, 9.88], [0.01, 6.5, 3.69], [8.49, 1.98, 0.32], [1.68, 1.67, 9.5], [9.6, 5.69, 1.6], [1.81, 10.14, 8.55], [6.07, 10.48, 8.76], [4.72, 3.49, 6.88], [2.85, 2.51, 5.69], [8.71, 9.75, 3.94], [4.55, 6.98, 8.77], [0.1, 10.31, 10.19], [1.21, 5.97, 8.89], [2.55, 6.46, 4.2]], "O": [[10.01, 3.57, 9.31], [7.71, 9.12, 3.33], [5.79, 4.23, 6.58], [2.59, 0.62, 8.82], [10.24, 2.41, 7.24], [3.68, 9.69, 0.2], [2.8, 5.18, 3.7], [4.64, 2.63, 7.93], [3.32, 5.54, 1.34], [2.94, 9.32, 5.01], [6.81, 4.47, 9.38], [9.6, 2.07, 1.06], [3.45, 3.42, 2.32], [7.16, 7.21, 10.68], [7.77, 2.6, 7.7], [3.65, 7.92, 7.93], [1.62, 6.4, 7.66], [8.98, 0.39, 7.95], [4.17, 6.92, 10.2], [8.52, 1.36, 5.73], [1.16, 1.84, 2.58], [4.06, 5.73, 8.02], [5.9, 7.24, 8.61], [8.26, 7.13, 8.65], [2.07, 5.6, 9.93], [7.46, 2.98, 0.63], [9.69, 5.03, 0.42], [9.51, 9.15, 4.86], [6.1, 7.21, 2.2], [9.57, 6.83, 4.33], [0.88, 0.45, 4.68], [1.52, 9.84, 7.3], [1.79, 2.76, 4.81], [6.06, 9.79, 1.05], [2.01, 7.57, 0.7], [3.13, 6.54, 5.71], [0.56, 10.35, 0.92], [8.34, 6.2, 1.93], [2.15, 2.06, 0.12], [8.11, 1.12, 10.1], [1.18, 6.83, 4.27], [2.45, 9.56, 2.57], [4.5, 1.01, 1.37], [4.82, 9.42, 3.45], [1.28, 9.49, 9.64], [1.44, 2.77, 8.59], [8.31, 5.38, 7.06], [6.27, 5.08, 1.01], [3.63, 3.54, 5.98], [9.54, 9.88, 9.94], [10.62, 5.8, 9.09], [4.99, 3.29, 10.68], [5.34, 10.57, 7.62], [5.35, 0.45, 9.84], [10.64, 5.84, 2.45], [10.11, 2.37, 4.29], [7.25, 9.91, 9.03], [3.39, 7.42, 3.49], [3.05, 1.21, 6.19], [8.96, 0.38, 3.64], [0.38, 1.04, 9.77], [9.11, 7.61, 6.55]], "P": [[0.83, 1.83, 4.04], [8.84, 1.68, 7.22], [6.98, 6.45, 1.25], [6.39, 3.85, 10.69], [2.9, 6.46, 0.22], [4.89, 10.57, 0.48], [3.38, 8.95, 3.61], [3.11, 6.65, 7.19]]}}, "density": {"method": "The volume that VASP's r²SCAN+rVV10 gave after the learned potential's quench.", "known_error": "It was 4% from the measured density (root mean square) in 45 oxide glasses and dense films.", "g_per_cm3": 2.23}, "thermal_conductivity": {"method": "Calculated by the harmonic theory of Allen and Feldman, in r²SCAN+rVV10 without spin, by our plane-wave PAW DFT code. That relaxed the cell's atoms again at its volume, to 0.003 eV/Å, and found its force constants by perturbation theory, at 500 eV and Γ. They were interpolated to 4×4×4 wavevectors, with the long-ranged forces of the Born charges. A mode's diffusivity sums its couplings to the others by the heat flux, and we gave that sum's delta function a Gaussian's standard deviation of 1.9 meV, which is four spacings of the lower half of the modes. The modes have Bose–Einstein statistics, and the structure is frozen at every temperature. Anharmonicity, the long free paths of sound waves, any electrons' heat and a film's interfaces are left out.", "known_error": "It usually reads low, and it failed its check on films. For about 55 bulk oxide glasses at room temperature, it gave a median 0.8 of the measured value, and 0.65 to 1.1 for eight in ten. About a quarter of those were measured as diffusivities, which we multiplied by our own heat capacities. For 19 oxide and nitride films the median was 0.8 too, but that range was 0.5 to 1.6, and it predicted the changes between one laboratory's films no better than assuming none. In–Zn and In–Ga–Zn oxides read 0.45 to 0.75, and no oxide of Hf or Zr could be checked. Other temperatures are nearly unchecked, and the cold values can be much lower still, as Si₃N₄'s was at 100 K.", "at_300_k_w_per_m_k": 0.679, "along_x_y_and_z_at_300_k_w_per_m_k": [0.743, 0.505, 0.789], "by_temperature_w_per_m_k": {"100 K": 0.331, "150 K": 0.452, "200 K": 0.546, "250 K": 0.62, "300 K": 0.679, "400 K": 0.768, "500 K": 0.83, "600 K": 0.874}}, "dielectric_response": {"method": "Perturbation theory in r²SCAN+rVV10 by our DFT code, on a shifted 2×2×2 mesh, with the ions' part from the harmonic modes at Γ. One soft mode can dominate that part in a cell.", "known_error": "These weren't themselves checked against measurements. In 356 oxide cells both constants were a median 2% above those of a method in VASP, whose static constant erred by about 25% against measured oxides. That one was 1.6 to 1.8 times too high for five of nine films with much La or Zr, and only 0.4 to 0.6 of the four highest measured constants, those of Nb₂O₅, SrTa₂O₆, LaLuO₃ and a bismuth borate.", "electronic_dielectric_constant": 2.25, "static_dielectric_constant": 4.18, "mean_born_charges_e": {"Al": 2.78, "B": 2.32, "O": -1.55, "P": 3.5}}, "run_times": ["r²SCAN+rVV10 relaxation, perturbation theory with a field and Allen–Feldman sums in our DFT code (98 atoms): 360 s on 16 vCPUs (AMD EPYC)."]}